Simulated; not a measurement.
{"formula": "C12H10Cl3N2Sb", "space_group": "P-1", "property": "Mössbauer parameters", "of": {"nucleus": "121Sb"}, "method": {"name": "r²SCAN+rVV10", "program": "dft", "known_error": "In our tests its isomer shifts missed 16 measured ones by 0.5 mm/s on average, and its quadrupole couplings missed 83 measured ones of various elements, three of them Sb's, by 10% in the median."}, "notes": ["The parameters are for atoms at rest. Velocities are for the γ ray of 37.13 keV. The coupling is eQVzz, for the ground level's tabulated quadrupole moment Q of −543 mb (Stone, IAEA, INDC(NDS)-0833, 2021).", "The isomer shift is against InSb, from the density at the nucleus by a straight line that is fitted to the measured shifts of 16 sites. In our tests that line put InSb itself at +0.47 mm/s, and not at zero. How well it ranks similar crystals hasn't been tested.", "Spin–orbit coupling is left out, which can move the gradients at and beside Sb. In our tests it moved some heavy elements' by next to nothing, and Bi's in Bi₂Se₃ by over half.", "The remaining notes are on the crystal's structure and ground state.", "The gap in r²SCAN+rVV10 is typically 20 to 30% too narrow, by our tests."], "structure": {"cell": {"a": 8.879, "b": 8.995, "c": 9.318, "alpha": 79.52, "beta": 68.19, "gamma": 75.48}, "sites": [["N", "2i", 0.0794, 0.1264, 0.2121], ["N", "2i", 0.2666, 0.2389, 0.7236], ["H", "2i", 0.0843, 0.6936, 0.8553], ["H", "2i", 0.074, 0.506, 0.1293], ["H", "2i", 0.1635, 0.4065, 0.5852], ["H", "2i", 0.2548, 0.9595, 0.2775], ["H", "2i", 0.3139, 0.6025, 0.5921], ["H", "2i", 0.3081, 0.5733, 0.1482], ["H", "2i", 0.3802, 0.085, 0.864], ["H", "2i", 0.4248, 0.1412, 0.2705], ["H", "2i", 0.455, 0.737, 0.1216], ["H", "2i", 0.4922, 0.6796, 0.685], ["C", "2i", 0.0294, 0.2763, 0.1711], ["C", "2i", 0.1178, 0.3857, 0.1628], ["C", "2i", 0.2202, 0.0814, 0.2444], ["C", "2i", 0.249, 0.3803, 0.6487], ["C", "2i", 0.2625, 0.3418, 0.201], ["C", "2i", 0.3138, 0.1843, 0.2408], ["C", "2i", 0.3335, 0.4884, 0.6528], ["C", "2i", 0.3495, 0.4591, 0.1993], ["C", "2i", 0.3719, 0.2004, 0.8034], ["C", "2i", 0.4434, 0.4504, 0.7358], ["C", "2i", 0.4627, 0.3007, 0.8114], ["C", "2i", 0.47, 0.434, 0.2608], ["Sb", "2i", 0.0799, 0.0542, 0.7772], ["Cl", "2i", 0.0406, 0.773, 0.4033], ["Cl", "2i", 0.2371, 0.8237, 0.9796], ["Cl", "2i", 0.3023, 0.9173, 0.5708]], "relaxed_in": "r²SCAN+rVV10", "starting_structure": "a measured one from the Crystallography Open Database"}, "values": {"sites": {"Sb": {"isomer_shift_mm_per_s": -8.33, "quadrupole_coupling_mm_per_s": 6.85, "Vzz_1e21_V_per_m2": -15.6, "asymmetry": 0.38, "Vzz_axis": "at 76° to its shortest bond (to N)"}}}, "ground_state": {"method": "r²SCAN+rVV10", "program": "dft", "energy_above_hull_meV_per_atom": 225, "magnetic_order": "none"}, "notes_on_the_results": {"notes": ["By Löwdin's projections, Sb's valence shell holds 1.89 s and 1.99 p electrons, of which the p orbital along the axis of Vzz holds 0.74 electrons, and the two across it 0.62 each on average. These counts move charge from anions to cations, so they compare only between sites with like neighbours, and to about 0.03 electron. In our tests an imbalance of under 0.2 electron followed the gradient poorly. In a few test crystals an s electron was worth about −19 mm/s of shift, and a p electron +1."]}, "run_times": {"this_property": ["r²SCAN+rVV10 single point with electric field gradients (56 atoms, 80 k-points): 31 s on 16 vCPUs (AMD EPYC).", "r²SCAN+rVV10 single point (56 atoms, 80 k-points): 61 s on 16 vCPUs (AMD EPYC).", "Together these used 25 vCPU-minutes."]}}